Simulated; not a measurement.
{"formula": "NbAl3", "space_group": "I4/mmm", "property": "Seebeck coefficient against doping and temperature", "of": {"carriers": "holes"}, "method": {"name": "Boltzmann equation at a constant relaxation time, on r²SCAN's bands with spin–orbit coupling", "program": "The DFT code and BoltzTraP2 26.3.1", "known_error": "In our tests on six undoped semimetals at 300 K, it had the wrong sign in four, and missed the measured coefficients by 9 to 177 μV/K. Our only test on a doped crystal whose bands overlap by over 0.1 eV in r²SCAN was Cu₃SbSe₄, which is really a semiconductor, and there it missed measured coefficients by up to 340 μV/K."}, "notes": ["BoltzTraP2 interpolated the bands from 699 k-points that symmetry leaves distinct, and misses further points near the edges by about 1 meV.", "Each mass is that of one parabolic band with as many holes and the same conductivity or Seebeck coefficient. Those are of the holes alone, and count the undoped crystal's own among them.", "The values without an axis are for grains of all orientations side by side.", "While one sign of carrier conducts, the coefficient depends on how the relaxation time changes with energy, and not on its length. The second set of values has scattering in proportion to the density of states, which in doped crystals missed measurements by more, nearly always falling short, and sometimes had the wrong sign. Among undoped semimetals it had the measured sign in CoSi, NbP, NbAs and TaAs, but on r²SCAN's bands not in Fe₂VAl.", "Doping only moves the Fermi level in the static crystal's bands, which is crude at 10²¹ per cm³. Phonon drag and polarons are left out, and whether the crystal can be so doped or so heated isn't calculated."], "caution": "Some of these results are doubtful; see the notes after them.", "structure": {"cell": {"a": 3.834, "c": 8.577}, "sites": [["Nb", "2a", 0, 0, 0], ["Al", "2b", 0, 0, 0.5], ["Al", "4d", 0, 0.5, 0.25]], "relaxed_in": "r²SCAN", "starting_structure": "a calculated one from the Materials Project"}, "values": {"net_doping_per_cm3": [1e+18, 1e+19, 1e+20, 1e+21], "seebeck_coefficient_microvolt_per_K": {"300 K": [1, 2, 5, 36], "600 K": [14, 14, 18, 47], "900 K": [19, 19, 24, 55]}, "seebeck_coefficient_with_scattering_by_density_of_states_microvolt_per_K": {"300 K": [-75, -76, -81, -11], "600 K": [-70, -70, -73, -53], "900 K": [-61, -61, -64, -59]}, "seebeck_coefficient_by_axis_microvolt_per_K": {"a": {"300 K": [11, 11, 13, 34], "600 K": [29, 29, 32, 50], "900 K": [36, 37, 40, 64]}, "c": {"300 K": [-15, -15, -11, 40], "600 K": [-8, -7, -3, 41], "900 K": [-5, -4, 0, 39]}}, "conductivity_over_relaxation_time_1e18_per_ohm_m_s": {"300 K": [47, 47, 47, 56], "600 K": [51, 51, 52, 62], "900 K": [56, 56, 56, 66]}, "conductivity_over_relaxation_time_by_axis_1e18_per_ohm_m_s": {"a": {"300 K": [44, 44, 45, 55], "600 K": [46, 46, 47, 58], "900 K": [48, 48, 49, 61]}, "c": {"300 K": [53, 53, 52, 57], "600 K": [62, 62, 62, 68], "900 K": [71, 71, 71, 76]}}, "undoped_seebeck_coefficient_microvolt_per_K": {"300 K": 1, "600 K": 14, "900 K": 19}, "undoped_seebeck_coefficient_with_scattering_by_density_of_states_microvolt_per_K": {"300 K": -75, "600 K": -70, "900 K": -61}, "undoped_seebeck_coefficient_by_axis_microvolt_per_K": {"a": {"300 K": 11, "600 K": 29, "900 K": 36}, "c": {"300 K": -15, "600 K": -8, "900 K": -5}}, "undoped_conductivity_over_relaxation_time_1e18_per_ohm_m_s": {"300 K": 47, "600 K": 51, "900 K": 56}, "undoped_conductivity_over_relaxation_time_by_axis_1e18_per_ohm_m_s": {"a": {"300 K": 44, "600 K": 46, "900 K": 48}, "c": {"300 K": 53, "600 K": 62, "900 K": 71}}, "undoped_carriers_of_each_sign_per_cm3": {"300 K": 3.4e+20, "600 K": 4.1e+20, "900 K": 4.9e+20}, "fermi_level_below_the_valence_band_top_eV": {"300 K": [0.21, 0.21, 0.22, 0.28], "600 K": [0.18, 0.18, 0.19, 0.28], "900 K": [0.15, 0.15, 0.17, 0.26]}, "conductivity_mass_in_electron_masses": {"300 K": [0.47, 0.47, 0.49, 0.63], "600 K": [0.55, 0.55, 0.57, 0.68], "900 K": [0.64, 0.64, 0.65, 0.74]}, "seebeck_mass_in_electron_masses": {"300 K": [1.5, 1.5, 1.7, 2.4], "600 K": [1.7, 1.7, 1.8, 2.1], "900 K": [1.8, 1.8, 1.8, 2.0]}, "highest_power_factor_over_relaxation_time_1e10_W_per_m_K2_s": {"300 K": 7.1, "600 K": 13, "900 K": 20}, "doping_at_that_power_factor_per_cm3": {"300 K": 1e+21, "600 K": 1e+21, "900 K": 1e+21}, "seebeck_coefficient_at_that_power_factor_microvolt_per_K": {"300 K": 36, "600 K": 47, "900 K": 55}, "overlap_of_these_bands_eV": 0.3}, "ground_state": {"method": "r²SCAN", "program": "dft", "energy_above_hull_meV_per_atom": 0, "magnetic_order": "none"}, "notes_on_the_results": {"notes": ["The undoped crystal's own electrons and holes change the coefficient by 10 μV/K or more up to 10²¹ per cm³ at 300 K, up to 10²¹ at 600 K and up to 10²¹ at 900 K, and the second set's often at heavier doping and lower temperature too. Those values hang on the overlap, and on giving electrons and holes the same relaxation time. HSE06 gives these bands no gap.", "The bands have an overlap of 0.30 eV, against an overlap of 0.32 eV without spin–orbit coupling. A narrow gap or an overlap can change much with the method, and these results with it.", "Within 0.3 eV of their top, the valence bands have maxima at a point near k = (0, 0, 0.74) (2 valleys) and at a point near k = (0.24, 0, 1) (4 valleys, 0.21 eV lower). Here k is in the reciprocal axes of the conventional cell. Valleys with a barrier of under 15 meV between them count as one.", "If the real crystal has a gap, even HSE06 may leave it too narrow or closed, since the structure was relaxed without one, which can move the bonds that set it.", "The undoped values hang on the overlap, and the coefficient above all on the assumption that electrons and holes have the same relaxation time. At 300, 600 and 900 K the two sets disagree even in its sign, so the bands alone don't settle it.", "The highest power factor is sought among the dopings of 10¹⁷ to 10²¹ per cm³ that give the coefficient the carriers' own sign, and leave the Fermi level within 0.5 eV of the overlap. At 300, 600 and 900 K it is still rising at one of those limits. At 300, 600 and 900 K its coefficient is under 100 μV/K in size, so the carriers' own conduction of heat would leave a poor thermoelectric."]}, "run_times": {"this_property": ["r²SCAN+SOC single point with band energies, 4 runs (4 atoms, 864 k-points): from 7 s (bands at 66 k-points) to 14 s (bands at 246 k-points) on 16 vCPUs, summing to 40 s.", "BoltzTraP2, band interpolation and Boltzmann transport (4 atoms, 6 bands, 699 irreducible k-points): 43 s on 4 vCPUs (AMD EPYC).", "BoltzTraP2, band interpolation and search for valleys (4 atoms, 6 bands, 699 irreducible k-points): 38 s on 4 vCPUs (AMD EPYC).", "Together these used 16 vCPU-minutes."]}}